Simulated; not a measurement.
{"material": "V", "structure_type": "bcc", "space_group": "Im-3m (229)", "method": "Plane-wave PAW DFT, on a perfect, fully ordered crystal. r²SCAN, PBEsol and RPBE each relaxed it at 0 K within its space group, and searched its primitive cell for a lower electronic or magnetic state. Each keeps its own lattice. The main method is r²SCAN, whose lattice and moments any further method takes, with no such search. Spin–orbit coupling is left out unless it's named. Each film or square line is a flawless single crystal at 295 K, with the bulk's bands, and with walls that are assumed to scatter every electron diffusely. Grain boundaries, liners, surface states and confinement are left out, so the narrowest widths only show that model's limit. It's solved in the relaxation-time approximation, in which each state takes the transport time of the nearest patch of the Fermi surface in the bulk's full Boltzmann solution for scattering by phonons. A mean is over 192 evenly spread orientations, as for long grains in series.", "lab_check": "This model passed its lab check on elemental metals' films. With diffuse faces the main method differed from 16 measured rises in resistivity of thin single-crystal films, of 6 elemental metals and nearly all from one laboratory, by 39% on average (12 too low), where our limit for passing is 50%, and gave about half of the one magnet's. It differed from 12 less certain values by a factor of 1.5 on average. An earlier study of this model missed a stricter limit on more films. Lines are unchecked. No compound has a firm check.", "conventional_cell_by_method": {"r²SCAN": {"a_A": 2.9824}, "PBEsol": {"a_A": 2.9587}, "RPBE": {"a_A": 3.0211}}, "primitive_cell_in_r²SCAN": {"vectors_A": [[-1.4912, 1.4912, 1.4912], [1.4912, -1.4912, 1.4912], [1.4912, 1.4912, -1.4912]], "fractional_sites": [["V", 0.0, 0.0, 0.0]]}, "doubts": ["Some of these results are doubtful; see the notes after them."], "largest_difference_from_a_fuller_solution_on_the_Cartesian_axes_at_5_to_20_nm_percent": {"r²SCAN": 0.3, "PBEsol": 0.2, "RPBE": 0.2}, "widths_nm": [2, 3, 4, 5, 7, 10, 15, 20, 30, 50], "mean_resistivity_uohm_cm": {"r²SCAN": {"bulk": 29.5, "film": [38.3, 35.2, 33.7, 32.8, 31.8, 31.0, 30.5, 30.2, 30.0, 29.8], "line": [46.8, 40.8, 37.8, 36.0, 34.0, 32.6, 31.5, 31.0, 30.5, 30.1]}, "PBEsol": {"bulk": 23.0, "film": [31.4, 28.5, 27.1, 26.2, 25.2, 24.5, 24.0, 23.8, 23.5, 23.3], "line": [39.6, 33.9, 31.0, 29.3, 27.4, 26.0, 25.0, 24.5, 24.0, 23.6]}, "RPBE": {"bulk": 25.7, "film": [34.6, 31.5, 30.0, 29.0, 28.0, 27.3, 26.7, 26.4, 26.2, 26.0], "line": [43.3, 37.2, 34.1, 32.3, 30.3, 28.9, 27.8, 27.2, 26.7, 26.3]}}, "least_and_most_of_the_orientations_tried_in_r²SCAN_uohm_cm": {"film": {"5 nm": [32.1, 33.4], "10 nm": [30.7, 31.3], "20 nm": [30.1, 30.4]}, "line": {"5 nm": [35.4, 37.1], "10 nm": [32.3, 33.1], "20 nm": [30.9, 31.2]}}, "by_top_face_in_r²SCAN_uohm_cm": {"(001), with the current along [100]": {"film": {"5 nm": 33.4, "10 nm": 31.3, "20 nm": 30.4}, "line": {"5 nm": 37.1, "10 nm": 33.1, "20 nm": 31.2}}, "(001), with the current at right angles to [100]": {"film": {"5 nm": 33.4, "10 nm": 31.3, "20 nm": 30.4}, "line": {"5 nm": 37.1, "10 nm": 33.1, "20 nm": 31.2}}, "(110), with the current along [1-11]": {"film": {"5 nm": 32.4, "10 nm": 30.9, "20 nm": 30.2}, "line": {"5 nm": 35.4, "10 nm": 32.3, "20 nm": 30.9}}, "(110), with the current at right angles to [1-11]": {"film": {"5 nm": 32.8, "10 nm": 31.1, "20 nm": 30.2}, "line": {"5 nm": 35.9, "10 nm": 32.5, "20 nm": 31.0}}, "(111), with the current along [10-1]": {"film": {"5 nm": 32.5, "10 nm": 30.9, "20 nm": 30.2}, "line": {"5 nm": 35.9, "10 nm": 32.6, "20 nm": 31.0}}, "(111), with the current at right angles to [10-1]": {"film": {"5 nm": 32.5, "10 nm": 30.9, "20 nm": 30.2}, "line": {"5 nm": 35.9, "10 nm": 32.5, "20 nm": 31.0}}}, "mean_resistivity_of_a_10_nm_line": {"range_across_methods_as_percent_of_their_mean": 23.0, "over_copper's_in_the_same_functional": {"r²SCAN": 4.01, "PBEsol": 3.24, "RPBE": 3.33}}, "mean_resistivity_of_a_5_nm_line": {"range_across_methods_as_percent_of_their_mean": 21.0, "over_copper's_in_the_same_functional": {"r²SCAN": 2.48, "PBEsol": 2.04, "RPBE": 2.1}}, "notes_on_the_results": {"doubts": ["By 295 K its mean free path is as short as 1.2 nm, or a few atomic spacings, where the Boltzmann equation is unreliable."]}, "run_times": ["r²SCAN relaxation of the crystal, with a search for lower electronic states, in the DFT code (1 atoms): 33 s on 16 vCPUs (AMD EPYC).", "PBEsol relaxation of the crystal, with a search for lower electronic states, in the DFT code (1 atoms): 19 s on 32 vCPUs (AMD EPYC).", "RPBE relaxation of the crystal, with a search for lower electronic states, in the DFT code (1 atoms): 25 s on 32 vCPUs (AMD EPYC).", "r²SCAN phonons and phonon-limited resistivity, in the DFT code (1 atoms): 151 s on 32 vCPUs (Intel Xeon).", "PBEsol phonons and phonon-limited resistivity, in the DFT code (1 atoms): 194 s on 32 vCPUs (AMD EPYC).", "RPBE phonons and phonon-limited resistivity, in the DFT code (1 atoms): 102 s on 32 vCPUs (AMD EPYC)."]}